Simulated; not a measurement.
{"formula": "WSe2", "space_group": "R3m", "property": "refractive index and optical absorption", "method": {"name": "r²SCAN+rVV10 by independent particles, moved to HSE06's gap, without excitons, local fields, phonons or spin–orbit coupling", "program": "dft", "known_error": "In our tests on 54 crystals with direct gaps over 1.2 eV, it missed the refractive index measured below the gap by 3% on average, while Abbe numbers were about a quarter too high, and absorption near the edge was often only half the measured."}, "notes": ["Local fields would lower the index and the absorption most for light polarised perpendicular to its layers. In our tests on four layered semiconductors, that index less the one within the layers was 0.2 to 0.6 too high, so a large birefringence may be half the real one, and a small one many times too small or of the wrong sign. If p, d or f levels of W form a band edge, spin–orbit coupling mixes them, which can shrink the spread between polarisations.", "The onsets share the error of HSE06's gap. In our tests on 150 semiconductors to which it gave 1 to 4 eV, HSE06 missed the measured gap by 0.3 eV on average, and was up to about 1 eV too narrow in ionic ones.", "Coordinates of k are in the reciprocal axes of the conventional cell.", "The remaining notes are on the crystal's structure and ground state.", "The gap in r²SCAN+rVV10 is typically 20 to 30% too narrow, by our tests.", "With spin–orbit coupling a gap in r²SCAN+rVV10 is usually too narrow, so it needn't be nearer the real one than the gap without."], "caution": "Some of these results are doubtful; see the notes after them.", "values": {"refractive_index_at_long_wavelengths": 3.44, "electronic_permittivity": 11.9, "refractive_index_at_589_nm": 4.21, "refractive_index_at_589_nm_by_polarisation": {"across c": 4.63, "along c": 3.22}, "birefringence_at_long_wavelengths": 0.672, "birefringence_at_589_nm": 1.41, "abbe_number": null, "onset_of_direct_absorption_at_1_per_μm_eV": 2.03, "onset_above_band_gap_eV": 0.49, "onset_of_direct_absorption_at_10_per_μm_eV": 2.04, "direct_absorption_at_589_nm_per_μm": 13, "efficiency_of_an_ideal_solar_cell_0.5_μm_thick_by_direct_absorption_percent": 15.8}, "measured": ["Measured on WSe2 (P63/mmc): refractive index 4.5.", "Measured on WSe2 (2H, P63/mmc): refractive index 4.35 (single crystal, in the basal plane, 298 K, long-wavelength limit, interference fringes).", "Measured on WSe2 (P63/mmc): refractive index 4.5 (at 589 nm, only one index listed).", "Measured on WSe2 (P63/mmc): refractive index 3.99 (at 1550 nm, in the basal plane, spectroscopic ellipsometry).", "Measured on WSe2 (layered, uniaxial, P63/mmc): size of the birefringence 1.34 (at 1550 nm, optically negative, spectroscopic ellipsometry)."], "structure": {"cell": {"a": 3.302, "c": 19.743}, "sites": [["W", "3a", 0, 0, 0], ["Se", "3a", 0, 0, 0.2491], ["Se", "3a", 0, 0, 0.4177]], "relaxed_in": "r²SCAN+rVV10", "starting_structure": "a calculated one from the Alexandria database"}, "ground_state": {"method": "r²SCAN+rVV10", "program": "dft", "energy_above_hull_meV_per_atom": 0, "magnetic_order": "none"}, "notes_on_the_results": {"notes": ["Every transition is moved up by 0.33 eV, which makes the least direct gap 2.03 eV, as in HSE06. The band gap in HSE06 is 1.54 eV, and without phonons nothing is absorbed between the two.", "The transition across r²SCAN+rVV10's least direct gap, at a point near k = (0.34, 0.33, 0.44), is allowed: its Kane energy 2|p|²/m is 3.2 eV, as a mean over polarisations (4.7 across c and 0.00 along c).", "Some polarisation reaches 1 per μm at 2.03 eV, and at 2.74 eV all of them do, a spread of 0.71 eV. By axis, it is first reached at 2.03 eV across c and 2.74 eV along c.", "Up to 9 eV, the mean ε₂, smoothed, has peaks of 17 at 3.3 eV, 14 at 4.8 eV and 14 at 5.7 eV.", "Light of 589 nm lies above the direct gap, so the index there is the real part of a complex one, which we haven't tested and which can change fast with the wavelength. The mean index rises by 0.2128 from 656 to 486 nm, for an Abbe number of 15.0, which doesn't count, since the crystal absorbs at or near those wavelengths.", "Sunlight (AM1.5G) offers 27.6 mA/cm² above the band gap of 1.54 eV, of which a film 500 nm thick on a mirror, with no reflection at its front, absorbs 14.0. With only the radiative loss of a perfect absorber with that gap, a film's efficiency would be 15.8%. That counts only direct absorption. With so indirect a gap a real film also absorbs with a phonon's help, as silicon does, and could be far more efficient.", "Spin–orbit coupling, which is left out, narrows the least direct gap by 0.34 eV, and may move the onsets by as much. A solar cell's efficiency could be far from this one."]}, "run_times": {"this_property": ["HSE06 single point with band energies (3 atoms, 256 k-points, bands at 4 k-points): 50 s on 16 vCPUs (AMD EPYC).", "r²SCAN+rVV10 single point with independent-particle optics, 2 runs (3 atoms, 338 k-points): 14 s (1 k-point for the optics, 11 empty bands) and 2.1 min (18 empty bands) on 4 vCPUs (AMD EPYC).", "Together these used 23 vCPU-minutes."]}}